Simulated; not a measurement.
{"formula": "RbSnF3", "space_group": "P2_1/c", "property": "Mössbauer parameters", "of": {"nucleus": "119Sn"}, "method": {"name": "r²SCAN", "program": "dft", "known_error": "In our tests its isomer shifts missed 27 measured ones by 0.12 mm/s on average, and its splittings were typically a quarter off, and too large for tin(II)."}, "notes": ["The parameters are for atoms at rest. Velocities are for the γ ray of 23.87 keV. The splitting has the sign of eQVzz, for the excited level's tabulated quadrupole moment Q of −132 mb (Stone, IAEA, INDC(NDS)-0833, 2021). A site's number counts its element's sites in the structure's order.", "The isomer shift is against CaSnO₃ or SnO₂, from the density at the nucleus by a straight line that is fitted to the measured shifts of 27 sites. How well it ranks similar crystals hasn't been tested.", "Spin–orbit coupling is left out, which can move the gradients at and beside Sn. In our tests it moved some heavy elements' by next to nothing, and Bi's in Bi₂Se₃ by over half.", "The remaining notes are on the crystal's structure and ground state.", "The gap of a halide in r²SCAN is typically 25 to 35% too narrow, by our tests."], "values": {"sites": {"Sn1": {"isomer_shift_mm_per_s": 3.06, "quadrupole_splitting_mm_per_s": 2.05, "Vzz_1e21_V_per_m2": -24.7, "asymmetry": 0.11, "Vzz_axis": "at 45° to its shortest bond (to F)"}, "Sn2": {"isomer_shift_mm_per_s": 3.02, "quadrupole_splitting_mm_per_s": 2.18, "Vzz_1e21_V_per_m2": -26.1, "asymmetry": 0.25, "Vzz_axis": "along b"}, "Sn3": {"isomer_shift_mm_per_s": 2.9, "quadrupole_splitting_mm_per_s": 2.27, "Vzz_1e21_V_per_m2": -27.2, "asymmetry": 0.24, "Vzz_axis": "at 42° to its shortest bond (to F)"}, "Sn4": {"isomer_shift_mm_per_s": 3.01, "quadrupole_splitting_mm_per_s": 2.11, "Vzz_1e21_V_per_m2": -25.4, "asymmetry": 0.17, "Vzz_axis": "at 45° to its shortest bond (to F)"}}, "mean_isomer_shift_mm_per_s": 3.0}, "structure": {"cell": {"a": 8.167, "b": 13.657, "c": 14.842, "beta": 97.84}, "sites": [["Rb", "4e", 0.0006, 0.2329, 0.2499], ["Rb", "4e", 0.0729, 0.0124, 0.6294], ["Rb", "4e", 0.4375, 0.0204, 0.369], ["Rb", "4e", 0.4924, 0.7382, 0.7465], ["Sn", "4e", 0.1772, 0.5147, 0.6373], ["Sn", "4e", 0.2379, 0.2527, -0.0006], ["Sn", "4e", 0.268, 0.7288, 0.9846], ["Sn", "4e", 0.3215, 0.5019, 0.3665], ["F", "4e", 0.018, 0.2033, 0.5594], ["F", "4e", 0.0564, 0.5455, 0.3231], ["F", "4e", 0.1638, 0.1389, 0.409], ["F", "4e", 0.1776, 0.5851, 0.7605], ["F", "4e", 0.1964, 0.7487, 0.108], ["F", "4e", 0.2364, 0.1182, 0.7915], ["F", "4e", 0.2617, 0.5805, 1.0004], ["F", "4e", 0.2633, 0.1118, 0.2029], ["F", "4e", 0.3283, 0.5823, 0.2502], ["F", "4e", 0.3509, 0.1477, 0.5899], ["F", "4e", 0.4448, 0.5526, 0.6765], ["F", "4e", 0.4864, 0.2146, 0.4363]], "relaxed_in": "r²SCAN", "starting_structure": "a measured one from the Crystallography Open Database"}, "ground_state": {"method": "r²SCAN", "program": "dft", "energy_above_hull_meV_per_atom": 0, "magnetic_order": "none"}, "notes_on_the_results": {"notes": ["By Löwdin's projections, Sn2's valence shell holds 1.68 s and 1.22 p electrons, of which the p orbital along the axis of Vzz holds 0.60 electrons, and the two across it 0.31 each on average; Sn3's valence shell holds 1.65 s and 1.26 p electrons, of which the p orbital along the axis of Vzz holds 0.62 electrons, and the two across it 0.32 each on average; Sn4's valence shell holds 1.68 s and 1.26 p electrons, of which the p orbital along the axis of Vzz holds 0.61 electrons, and the two across it 0.32 each on average. These counts move charge from anions to cations, so they compare only between sites with like neighbours, and to about 0.03 electron. In our tests such counts followed large changes of a gradient, but not always those of about 10%. In a few test crystals an s electron was worth about +3.6 mm/s of shift, and a p electron −0.4."]}, "run_times": {"this_property": ["r²SCAN single point with electric field gradients (80 atoms, 36 k-points): 61 s on 16 vCPUs (AMD EPYC).", "r²SCAN single point (80 atoms, 36 k-points): 4.3 min on 16 vCPUs (Intel Xeon).", "Together these used 85 vCPU-minutes."]}}